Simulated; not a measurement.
{"formula": "GdRhZn", "space_group": "Pnma", "property": "magnetic ground state among collinear orders", "method": {"name": "r²SCAN", "program": "dft", "known_error": "On compounds whose moments are Gd's in our tests, it told rightly whether a magnet has a net moment or is an antiferromagnet in 74 of 88, and gave a net moment to 14 of the 68 antiferromagnets. Its competing phases and elements may have used one too. Put on one zero, their energies agreed within 0.13 meV per atom in nine of ten, but about one magnetic run in fifty ended in another state."}, "notes": ["The moments are spins alone, and a site's is that within a sphere whose radius is about 0.4 of its atom's shortest bond.", "r²SCAN can choose the wrong magnetic order in a metal."], "caution": "Some of these results are doubtful; see the notes after them.", "values": {"magnetic_order": "antiferromagnetic", "kind_of_order_is_decided_in_this_method": false, "net_moment_μB_per_formula_unit": 0.0, "site_moments_μB": {"Gd": [7.06, -7.06], "Rh": [0.03, -0.03]}, "list_of_orders": [{"order": "the ground state's order (spins opposed in all of the Gd–Gd pairs at 3.63 Å and half at 3.65 Å)", "energy_meV_per_magnetic_atom": -6.7}, {"order": "spins opposed in none of the Gd–Gd pairs at 3.63 Å and half at 3.65 Å", "energy_meV_per_magnetic_atom": -4.5}, {"order": "spins opposed in all of the Gd–Gd pairs at 3.63 Å and all at 3.65 Å", "energy_meV_per_magnetic_atom": -2.9}, {"order": "spins opposed in half of the Gd–Gd pairs at 3.63 Å and half at 3.65 Å", "energy_meV_per_magnetic_atom": -2.8}, {"order": "parallel spins", "energy_meV_per_magnetic_atom": 0}]}, "structure": {"cell": {"a": 6.966, "b": 4.034, "c": 8.089}, "sites": [["Gd", "4c", 0.038, 0.25, 0.1853], ["Rh", "4c", 0.2577, 0.25, 0.8783], ["Zn", "4c", 0.136, 0.25, 0.5633]], "relaxed_in": "r²SCAN", "starting_structure": "a calculated one from the Materials Project"}, "ground_state": {"method": "r²SCAN", "program": "dft", "energy_above_hull_meV_per_atom": 0}, "notes_on_the_results": {"notes": ["By their coarse meshes of k-points, the list's energies can be several meV off.", "The magnetic order is undecided, since the lowest states are too close to rank with confidence. One of them has a net moment of 7.2 μB per formula unit, and the values are for another. Spins are opposed in 3/4 of the Gd–Gd pairs at 3.64 Å and in all at 4.03 Å. The spins form (210) layers 0.9 to 1.7 Å apart, two up and two down.", "This is the lowest state found from 12 collinear starts. The list's distances and energies, per Gd, are from rougher runs with fewer k-points, on the structure relaxed from parallel spins. With the two compared states relaxed and with the full k-points, this state lies 3.9 meV per Gd below parallel spins. The list leaves out further states, from −1.6 up."]}}